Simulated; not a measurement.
{"series": "β-Hydride elimination from X in HfCl3X, in the gas", "what_changes": "the ligand X", "about": "These values are gathered from the members' own records, and the series may have further members that aren't given here. A pair of members is compared in the methods that have both. The methods disagree on it if two put it in opposite orders, each by more than any stated margin, and it's otherwise too close to tell if one is within that margin. Signs are counted likewise. A percentage is null where the mean size is within the margin. Agreement between methods doesn't show that they're right.", "quantities": [{"quantity": "the reaction's enthalpy at 298 K, in kJ/mol", "methods_and_checks": ["Single points, in Gaussian bases, on PBE0-D3(BJ) structures, with shared vibrational and spin–orbit terms. CCSD(T) is in a triple-zeta basis, with MP2's correction to quadruple zeta. A member may never have been made. The check that follows covers only the members that are marked as within it. On 16 measured enthalpies of reductive elimination (of H2, CH4, SiH4 or a halogen, mostly from groups 13 and 14), ωB97M-V is off by a mean of 11 kJ/mol (3.7%), and passes the marks that were set beforehand."], "members": [{"member": "HfEtCl3 (X = Et)", "ωB97M-V": 135.9, "PBE0-D3(BJ)": 152.8, "r²SCAN-D4": 148.0, "ωB97M(2)": 141.1, "CCSD(T)": 134.2}, {"member": "Hf(nPr)Cl3 (X = nPr, propyl)", "ωB97M-V": 125.2, "PBE0-D3(BJ)": 139.6, "r²SCAN-D4": 134.4, "ωB97M(2)": 131.4, "CCSD(T)": 125.8}, {"member": "Hf(iPr)Cl3 (X = iPr, isopropyl)", "ωB97M-V": 119.8, "PBE0-D3(BJ)": 134.8, "r²SCAN-D4": 129.7, "ωB97M(2)": 126.8, "CCSD(T)": 120.9}, {"member": "Hf(nBu)Cl3 (X = nBu, butyl)", "ωB97M-V": 128.0, "PBE0-D3(BJ)": 142.4, "r²SCAN-D4": 137.2, "ωB97M(2)": 134.6, "CCSD(T)": 129.1}, {"member": "Hf(iBu)Cl3 (X = iBu, isobutyl)", "ωB97M-V": 119.0, "PBE0-D3(BJ)": 129.7, "r²SCAN-D4": 124.4, "ωB97M(2)": 126.2, "CCSD(T)": 120.6}, {"member": "Hf(tBu)Cl3 (X = tBu, tert-butyl)", "ωB97M-V": 111.3, "PBE0-D3(BJ)": 124.0, "r²SCAN-D4": 118.8, "ωB97M(2)": 119.8, "CCSD(T)": 114.2}, {"member": "Hf(vinyl)Cl3 (X = vinyl, vinyl)", "ωB97M-V": 190.0, "PBE0-D3(BJ)": 213.1, "r²SCAN-D4": 207.5, "ωB97M(2)": 190.3, "CCSD(T)": 187.2}, {"member": "HfCl3(NHMe) (X = NHMe, methylamido)", "ωB97M-V": 233.1, "PBE0-D3(BJ)": 248.5, "r²SCAN-D4": 247.0, "ωB97M(2)": 239.4, "CCSD(T)": 236.6}, {"member": "HfCl3(NHEt) (X = NHEt, ethylamido)", "ωB97M-V": 215.9, "PBE0-D3(BJ)": 228.8, "r²SCAN-D4": 226.1, "ωB97M(2)": 223.6, "CCSD(T)": 222.8}, {"member": "HfCl3(NHiPr) (X = NHiPr, isopropylamido)", "ωB97M-V": 208.7, "PBE0-D3(BJ)": 219.2, "r²SCAN-D4": 216.2, "ωB97M(2)": 217.6, "CCSD(T)": 217.6}, {"member": "HfCl3(NMe2) (X = NMe2, dimethylamido)", "ωB97M-V": 225.2, "PBE0-D3(BJ)": 239.1, "r²SCAN-D4": 236.7, "ωB97M(2)": 234.5, "CCSD(T)": 231.8}, {"member": "HfCl3(NEtMe) (X = NEtMe, ethylmethylamido)", "ωB97M-V": 207.7, "PBE0-D3(BJ)": 219.0, "r²SCAN-D4": 215.4, "ωB97M(2)": 218.1, "CCSD(T)": 217.1}, {"member": "HfCl3(NEt2) (X = NEt2, diethylamido)", "ωB97M-V": 207.2, "PBE0-D3(BJ)": 218.5, "r²SCAN-D4": 214.4, "ωB97M(2)": 217.7, "CCSD(T)": 217.1}, {"member": "HfCl3(NiPr2) (X = NiPr2, diisopropylamido)", "ωB97M-V": 210.3, "PBE0-D3(BJ)": 218.5, "r²SCAN-D4": 212.8, "ωB97M(2)": 222.2, "CCSD(T)": 221.1}, {"member": "HfCl3(OMe) (X = OMe, methoxo)", "ωB97M-V": 285.1, "PBE0-D3(BJ)": 295.4, "r²SCAN-D4": 298.0, "ωB97M(2)": 290.5, "CCSD(T)": 295.4}, {"member": "HfCl3(OEt) (X = OEt, ethoxo)", "ωB97M-V": 262.8, "PBE0-D3(BJ)": 270.6, "r²SCAN-D4": 271.4, "ωB97M(2)": 270.3, "CCSD(T)": 277.5}, {"member": "HfCl3(OiPr) (X = OiPr, isopropoxo)", "ωB97M-V": 251.2, "PBE0-D3(BJ)": 257.1, "r²SCAN-D4": 257.5, "ωB97M(2)": 260.5, "CCSD(T)": 268.7}, {"member": "HfCl3(O2CH) (X = O2CH, formato)", "ωB97M-V": 176.7, "PBE0-D3(BJ)": 174.6, "r²SCAN-D4": 175.0, "ωB97M(2)": 177.7, "CCSD(T)": 185.2}], "agreement": {"margin": 4.0, "all methods": {"on_each_member's_sign": {"agree": 18, "disagree": 0}, "on_each_pair's_order": {"agree": 143, "disagree": 0, "too_close_to_tell": 10}}, "PBE0-D3(BJ) against ωB97M-V": {"on_each_member's_sign": {"agree": 18, "disagree": 0}, "on_each_pair's_order": {"agree": 145, "disagree": 0, "too_close_to_tell": 8}, "mean_difference": 11.8, "mean_absolute_difference_as_percent_of_the_mean_size": 6.4, "mean_absolute_difference_in_changes_between_members_as_percent_of_their_mean_size": 8.8}, "r²SCAN-D4 against ωB97M-V": {"on_each_member's_sign": {"agree": 18, "disagree": 0}, "on_each_pair's_order": {"agree": 145, "disagree": 0, "too_close_to_tell": 8}, "mean_difference": 8.74, "mean_absolute_difference_as_percent_of_the_mean_size": 4.7, "mean_absolute_difference_in_changes_between_members_as_percent_of_their_mean_size": 7.6}, "ωB97M(2) against ωB97M-V": {"on_each_member's_sign": {"agree": 18, "disagree": 0}, "on_each_pair's_order": {"agree": 144, "disagree": 0, "too_close_to_tell": 9}, "mean_difference": 7.18, "mean_absolute_difference_as_percent_of_the_mean_size": 3.8, "mean_absolute_difference_in_changes_between_members_as_percent_of_their_mean_size": 5.3}, "CCSD(T) against ωB97M-V": {"on_each_member's_sign": {"agree": 18, "disagree": 0}, "on_each_pair's_order": {"agree": 143, "disagree": 0, "too_close_to_tell": 10}, "mean_difference": 6.1, "mean_absolute_difference_as_percent_of_the_mean_size": 3.5, "mean_absolute_difference_in_changes_between_members_as_percent_of_their_mean_size": 10.4}}}, {"quantity": "the saddle point's enthalpy over the separate reactants at 298 K, in kJ/mol", "methods_and_checks": ["Single points, in Gaussian bases, on PBE0-D3(BJ) structures, with shared vibrational and spin–orbit terms. CCSD(T) is in a triple-zeta basis, with MP2's correction to quadruple zeta. A member may never have been made. The check that follows covers only the members that are marked as within it. A check on 9 measured activation energies (of β-hydride elimination from alkyls of B, Al and Ga, and of the decay of SiH4, Si2H6 and GeH4) missed its marks, as only 5 gave a saddle in PBE0. With ωB97M-V added for such saddles, 9 of the same cases give one, and ωB97M-V is off by a mean of 10 kJ/mol (6.3%), and most on Si2H6, whose saddle lies under its products. Its changes between like molecules are 83% off, and too few are clear for a verdict."], "members": [{"member": "HfEtCl3 (X = Et)", "note": "In enthalpy the saddle lies below the separate products, so parting those takes more than this barrier.", "ωB97M-V": 128.0, "PBE0-D3(BJ)": 131.9, "r²SCAN-D4": 127.9, "ωB97M(2)": 130.0, "CCSD(T)": 129.8}, {"member": "Hf(nPr)Cl3 (X = nPr, propyl)", "note": "In enthalpy the saddle lies below the separate products, so parting those takes more than this barrier.", "ωB97M-V": 113.2, "PBE0-D3(BJ)": 115.7, "r²SCAN-D4": 111.9, "ωB97M(2)": 115.3, "CCSD(T)": 116.9}, {"member": "Hf(iPr)Cl3 (X = iPr, isopropyl)", "ωB97M-V": 125.1, "PBE0-D3(BJ)": 126.5, "r²SCAN-D4": 122.9, "ωB97M(2)": 127.6, "CCSD(T)": 128.3}, {"member": "Hf(nBu)Cl3 (X = nBu, butyl)", "note": "In enthalpy the saddle lies below the separate products, so parting those takes more than this barrier.", "ωB97M-V": 110.6, "PBE0-D3(BJ)": 114.6, "r²SCAN-D4": 111.3, "ωB97M(2)": 113.2, "CCSD(T)": 115.0}, {"member": "Hf(iBu)Cl3 (X = iBu, isobutyl)", "note": "In enthalpy the saddle lies below the separate products, so parting those takes more than this barrier.", "ωB97M-V": 102.8, "PBE0-D3(BJ)": 103.0, "r²SCAN-D4": 99.2, "ωB97M(2)": 104.8, "CCSD(T)": 106.9}, {"member": "Hf(tBu)Cl3 (X = tBu, tert-butyl)", "ωB97M-V": 128.4, "PBE0-D3(BJ)": 127.7, "r²SCAN-D4": 124.4, "ωB97M(2)": 131.4, "CCSD(T)": 132.1}, {"member": "Hf(vinyl)Cl3 (X = vinyl, vinyl)", "note": "In enthalpy the saddle lies below the separate products, so parting those takes more than this barrier.", "ωB97M-V": 169.8, "PBE0-D3(BJ)": 183.1, "r²SCAN-D4": 178.1, "ωB97M(2)": 169.7, "CCSD(T)": 171.8}, {"member": "HfCl3(NHMe) (X = NHMe, methylamido)", "note": "In enthalpy the saddle lies below the separate products, so parting those takes more than this barrier.", "ωB97M-V": 184.4, "PBE0-D3(BJ)": 193.3, "r²SCAN-D4": 188.7, "ωB97M(2)": 187.3, "CCSD(T)": 188.5}, {"member": "HfCl3(NHEt) (X = NHEt, ethylamido)", "note": "In enthalpy the saddle lies below the separate products, so parting those takes more than this barrier.", "ωB97M-V": 162.7, "PBE0-D3(BJ)": 166.7, "r²SCAN-D4": 161.4, "ωB97M(2)": 166.1, "CCSD(T)": 169.3}, {"member": "HfCl3(NHiPr) (X = NHiPr, isopropylamido)", "note": "In enthalpy the saddle lies below the separate products, so parting those takes more than this barrier.", "ωB97M-V": 149.3, "PBE0-D3(BJ)": 152.6, "r²SCAN-D4": 147.8, "ωB97M(2)": 153.2, "CCSD(T)": 157.9}, {"member": "HfCl3(NMe2) (X = NMe2, dimethylamido)", "note": "In enthalpy the saddle lies below the separate products, so parting those takes more than this barrier.", "ωB97M-V": 184.8, "PBE0-D3(BJ)": 192.2, "r²SCAN-D4": 186.4, "ωB97M(2)": 189.1, "CCSD(T)": 189.7}, {"member": "HfCl3(NEtMe) (X = NEtMe, ethylmethylamido)", "note": "In enthalpy the saddle lies below the separate products, so parting those takes more than this barrier.", "ωB97M-V": 170.9, "PBE0-D3(BJ)": 178.1, "r²SCAN-D4": 173.1, "ωB97M(2)": 176.0, "CCSD(T)": 178.6}, {"member": "HfCl3(NEt2) (X = NEt2, diethylamido)", "note": "In enthalpy the saddle lies below the separate products, so parting those takes more than this barrier.", "ωB97M-V": 167.7, "PBE0-D3(BJ)": 169.8, "r²SCAN-D4": 163.6, "ωB97M(2)": 172.2, "CCSD(T)": 174.4}, {"member": "HfCl3(NiPr2) (X = NiPr2, diisopropylamido)", "note": "In enthalpy the saddle lies below the separate products, so parting those takes more than this barrier.", "ωB97M-V": 163.5, "PBE0-D3(BJ)": 169.7, "r²SCAN-D4": 164.4, "ωB97M(2)": 169.6, "CCSD(T)": 174.0}, {"member": "HfCl3(OMe) (X = OMe, methoxo)", "note": "In enthalpy the saddle lies below the separate products, so parting those takes more than this barrier.", "ωB97M-V": 247.6, "PBE0-D3(BJ)": 259.0, "r²SCAN-D4": 256.4, "ωB97M(2)": 251.5, "CCSD(T)": 258.1}, {"member": "HfCl3(OEt) (X = OEt, ethoxo)", "note": "In enthalpy the saddle lies below the separate products, so parting those takes more than this barrier.", "ωB97M-V": 209.1, "PBE0-D3(BJ)": 217.5, "r²SCAN-D4": 213.5, "ωB97M(2)": 215.2, "CCSD(T)": 224.2}, {"member": "HfCl3(OiPr) (X = OiPr, isopropoxo)", "note": "PBE0-D3(BJ) gave no saddle here that could be followed down to both sides, so for this barrier the structures and vibrations of the saddle and the reactants are ωB97M-V's. In enthalpy the saddle lies below the separate products, so parting those takes more than this barrier.", "ωB97M-V": 183.9, "PBE0-D3(BJ)": 188.7, "r²SCAN-D4": 183.8, "ωB97M(2)": 191.4, "CCSD(T)": 201.5}, {"member": "HfCl3(O2CH) (X = O2CH, formato)", "ωB97M-V": 177.1, "PBE0-D3(BJ)": 171.0, "r²SCAN-D4": 166.0, "ωB97M(2)": 176.9, "CCSD(T)": 185.2}], "agreement": {"margin": 4.0, "all methods": {"on_each_member's_sign": {"agree": 18, "disagree": 0}, "on_each_pair's_order": {"agree": 133, "disagree": 4, "too_close_to_tell": 16}}, "PBE0-D3(BJ) against ωB97M-V": {"on_each_member's_sign": {"agree": 18, "disagree": 0}, "on_each_pair's_order": {"agree": 136, "disagree": 2, "too_close_to_tell": 15}, "mean_difference": 4.57, "mean_absolute_difference_as_percent_of_the_mean_size": 3.3, "mean_absolute_difference_in_changes_between_members_as_percent_of_their_mean_size": 12.3}, "r²SCAN-D4 against ωB97M-V": {"on_each_member's_sign": {"agree": 18, "disagree": 0}, "on_each_pair's_order": {"agree": 136, "disagree": 2, "too_close_to_tell": 15}, "mean_difference": 0.106, "mean_absolute_difference_as_percent_of_the_mean_size": 2.1, "mean_absolute_difference_in_changes_between_members_as_percent_of_their_mean_size": 12.3}, "ωB97M(2) against ωB97M-V": {"on_each_member's_sign": {"agree": 18, "disagree": 0}, "on_each_pair's_order": {"agree": 138, "disagree": 0, "too_close_to_tell": 15}, "mean_difference": 3.42, "mean_absolute_difference_as_percent_of_the_mean_size": 2.2, "mean_absolute_difference_in_changes_between_members_as_percent_of_their_mean_size": 5.5}, "CCSD(T) against ωB97M-V": {"on_each_member's_sign": {"agree": 18, "disagree": 0}, "on_each_pair's_order": {"agree": 138, "disagree": 0, "too_close_to_tell": 15}, "mean_difference": 6.85, "mean_absolute_difference_as_percent_of_the_mean_size": 4.3, "mean_absolute_difference_in_changes_between_members_as_percent_of_their_mean_size": 11.3}}}]}